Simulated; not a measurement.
{"molecule": "MoO2F2", "what": "The cross section and rate for the ionisation of difluorodioxomolybdenum by electrons, with its polarisability, in the gas", "formula": "F2MoO2", "about": "Each species is calculated as one molecule in vacuum, in its lowest form found. Molecules are chosen to fill series, and some have never been made.", "series": ["The ions of MO2F2, in the gas", "The ions of MoO2X2, in the gas", "The ions of MoOₙF2, in the gas", "The ions of MoO2Fₙ, in the gas"], "method": {"structure": "The lowest form found of the neutral, a singlet, from starts that the learned potential OrbMol-v2 proposed. It was relaxed in ωB97X-D3(BJ), in PySCF.", "cross_section": "The binary-encounter-Bethe (BEB) model of Kim and Rudd (Phys. Rev. A 50, 3954), a formula with no fitted constant, on the binding and kinetic energies of Hartree–Fock orbitals from PySCF 2.15.1. Those are in def2-TZVP. The level with the largest share (100%) of the orbital that ωB97X-D3(BJ)'s ion lacks is moved to ωB97M-V's vertical ionisation energy, as is any that lies above that, and the others keep Hartree–Fock's energies, which are often too deep. The rates depend strongly on those levels, so they're rougher than the peak. It's the total over all the ions that a collision gives, but leaves out excitation followed by autoionisation. Orbitals of like energies are listed together. Atoms beyond Ne have that basis uncontracted, and SBKJC core potentials, after Huo and Kim (Chem. Phys. Lett. 319, 576). Ionisation from those cores is left out.", "on_G₀W₀'s_levels": "The same sum, on ωB97X-D3(BJ)'s orbitals in that basis, with their binding energies from PySCF's G₀W₀ (density-fitted, by analytic continuation), and with no level moved. Each estimates a band of the photoelectron spectrum, without spin–orbit coupling, though beyond about 20 eV a real band often breaks up into satellites. Levels that DFT puts deeper than 40 eV only keep DFT's energies, and are marked so. A level's make-up is Löwdin's, in the free atoms' orbitals.", "dipole_and_polarisability": "ωB97M-V without its VV10 term, in PySCF, with all electrons in x2c-TZVPPall and diffuse functions. The polarisability is the electronic part alone, from the dipole in small static fields."}, "checks_against_measurements": ["On 1 measured peak cross section of a transition metal's compound, BEB on Hartree–Fock's levels is off by 0.30 Å² (2.0%), but that is too few to judge. BEB on G₀W₀'s levels is off by 9.7%.", "The rates, and the cross sections away from the peak, aren't checked.", "On 23 measured first photoelectron bands of transition metals' compounds (mostly closed shells), G₀W₀ is off by a mean of 0.25 eV (2.6%) and at most 0.7 eV, which passes the limit of 5% that was set beforehand. Their deeper levels aren't checked.", "On 16 measured polarisabilities (of hydrides, halides, three metallocenes and OsO4), ωB97M-V is off by a mean of 0.31 Å³ (3.6%), which passes the limit of 6% that was set beforehand, as do its trends. It had no case like this one, so this counts as unchecked."], "doubts": ["Some of these results are doubtful; see the notes after them."], "vertical_ionisation_energy_eV": {"ωB97M-V": 12.47, "PBE0-D3(BJ)": 12.32, "r²SCAN-D4": 12.19, "B2GP-PLYP-D3(BJ)": 13.01, "CCSD(T)": 12.62}, "Hartree–Fock_orbitals_[binding_eV,kinetic_eV,electrons]": [[14.4, 64.2, 2, "moved to the ionisation energy"], [15.1, 60.4, 2], [15.5, 68.6, 2], [16.0, 63.8, 2], [17.2, 74.2, 2], [17.8, 62.9, 2], [18.5, 84.0, 2], [19.6, 73.3, 6], [20.2, 77.7, 4], [35.3, 83.3, 4], [43.4, 106.5, 4], [57.4, 50.5, 6], [88.5, 33.1, 2], [561.8, 794.6, 4], [716.6, 1013.4, 4]], "BEB_cross_section_Å²": {"15 eV": 0.129, "20 eV": 0.938, "30 eV": 3.28, "50 eV": 5.83, "70 eV": 6.94, "100 eV": 7.49, "200 eV": 6.9, "500 eV": 4.56, "1000 eV": 2.9}, "its_peak": {"eV": 114, "Å²": 7.53}, "BEB_rate_coefficient_for_Maxwellian_electrons_m³_per_s": {"kT = 2 eV": {"value": 2.5e-17, "with_the_methods'_highest_and_lowest_ionisation_energies": [2.1e-17, 2.8e-17]}, "kT = 3 eV": {"value": 3.6e-16, "with_the_methods'_highest_and_lowest_ionisation_energies": [3.3e-16, 3.9e-16]}, "kT = 5 eV": {"value": 3.9e-15, "with_the_methods'_highest_and_lowest_ionisation_energies": [3.7e-15, 4e-15]}, "kT = 10 eV": {"value": 3.1e-14, "with_the_methods'_highest_and_lowest_ionisation_energies": [3e-14, 3.1e-14]}}, "on_G₀W₀'s_levels": {"G₀W₀_levels_[binding_eV,kinetic_eV,electrons,make-up]": [[12.6, 66.8, 2, "98% O 2p"], [13.7, 69.0, 4, "74% O 2p"], [14.3, 72.6, 2, "50% O 2p, 38% F 2p"], [14.9, 79.6, 2, "48% F 2p, 39% O 2p"], [15.5, 70.2, 2, "43% F 2p, 43% O 2p"], [15.8, 85.3, 2, "98% F 2p"], [16.9, 67.8, 6, "51% F 2p, 26% Mo 4d"], [17.5, 76.9, 4, "68% F 2p, 20% Mo 4d"], [29.5, 84.8, 4, "81% O 2s"], [37.0, 108.0, 4, "90% F 2s"], [50.3, 50.1, 6, "93% Mo 4p", "DFT's"], [77.2, 33.2, 2, "96% Mo 4s", "DFT's"], [524.8, 793.8, 4, "100% O 1s", "DFT's"], [674.7, 1012.9, 4, "100% F 1s", "DFT's"]], "BEB_cross_section_Å²": {"15 eV": 0.242, "20 eV": 1.73, "30 eV": 4.49, "50 eV": 7.37, "70 eV": 8.58, "100 eV": 9.09, "200 eV": 8.2, "500 eV": 5.34, "1000 eV": 3.38}, "its_peak": {"eV": 107, "Å²": 9.1}, "BEB_rate_coefficient_for_Maxwellian_electrons_m³_per_s": {"kT = 2 eV": 4.3e-17, "kT = 3 eV": 6.1e-16, "kT = 5 eV": 6e-15, "kT = 10 eV": 4.3e-14}, "agreement": "Its first level, at 12.62 eV, is 1% above ωB97M-V's vertical ionisation energy. Its peak is 21% above that on Hartree–Fock's levels, and its rate at kT = 3 eV is 67% above theirs."}, "in_ωB97M-V": {"dipole_moment_D": 0.82, "mean_polarisability_Å³": 6.16}, "atoms_in_ωB97X-D3(BJ)_Å": "Mo 0.000 0.000 0.000; O -0.228 -1.180 -1.142; O -1.486 0.675 0.289; F 0.660 -0.747 1.547; F 1.156 1.280 -0.644", "notes_on_the_results": {"doubts": ["In the reference determinant of B2GP-PLYP-D3(BJ), MoO2F2⁺ at the neutral's structure is a mixture of spins (⟨S²⟩ is 0.97, against 0.75 for a pure doublet), which makes B2GP-PLYP-D3(BJ) less sure."]}, "run_times": ["ωB97X-D3(BJ) relaxations of a neutral species, with its vibrations, and its single points in four functionals and with spin–orbit coupling, and its ions at that structure, its Hartree–Fock orbitals and its dipole in small fields, in PySCF (5 atoms): 494 s on 4 vCPUs (AMD EPYC).", "ωB97X-D3(BJ) single points of a neutral and its cation, with the neutral's Hartree–Fock orbitals and G0W0 levels, in PySCF (5 atoms): 46 s on 4 vCPUs (Intel Xeon)."]}